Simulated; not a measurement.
{"formula": "Ag2CdO4", "space_group": "I4_1/a", "property": "self-trapping of a carrier as a small polaron", "of": {"carrier": "electron"}, "method": {"name": "r²SCAN supercell at one k-point, searched from several distortions in PBEsol, with the carrier's self-interaction avoided by taking its energy from an orbital of the distorted, neutral cell and its forces from a run with a twentieth of it", "program": "VASP 6.6.1, with our DFT code for the permittivities", "known_error": "In 34 cases in oxides and halides, of which only three were free holes, it agreed with measurement on whether a carrier traps itself."}, "notes": ["A starting distortion around a single atom was calculated for Ag, and for no other element.", "The remaining notes are on the crystal's structure and ground state.", "The gap of an oxide of Zn, Cd, In or tetravalent Sn in r²SCAN is often half the real one."], "structure": {"origin_choice": 2, "cell": {"a": 5.874, "c": 10.033}, "sites": [["Ag", "8c", 0, 0, 0], ["Cd", "4b", 0, 0.25, 0.625], ["O", "16f", 0.1541, 0.0503, 0.8245]], "relaxed_in": "r²SCAN", "starting_structure": "a guess, made by putting other elements into another crystal's structure, and relaxing or resizing it with learned potentials"}, "values": {"trapping_energy_eV": 0.0}, "ground_state": {"method": "r²SCAN", "program": "our DFT code", "energy_above_hull_meV_per_atom": 0, "magnetic_order": "none"}, "notes_on_the_results": {"notes": ["The supercell has 70 atoms, and its images lie 10.0 Å apart. In that cell, at one mean-value k-point, away from Γ, VASP relaxed two starting distortions with PBEsol, in which none bound the electron, and then the likeliest of them with r²SCAN. In r²SCAN, at that k-point, the undistorted cell's lowest empty orbital is 51% on O and 46% on Ag, counting only what lies within spheres about the atoms, which would miss much of it if it is s-like.", "No self-trapped electron was found. From the likeliest starting structure it spread too far to count as localised in both functionals, even when the forces that it exerts on the atoms were artificially increased. So the trapping energy is given as 0. A large polaron, wider than the cell, isn't ruled out."]}, "run_times": {"this_property": ["Our DFT code, r²SCAN single point (14 atoms, 4×4×4 k-mesh): 5 s on 4 vCPUs (AMD EPYC).", "Our DFT code, r²SCAN DFPT Γ-point phonons, permittivity and Born charges with their ground state (14 atoms, 128 k-points, further k-points of its own for the field's response): 59 s on 16 vCPUs (AMD EPYC).", "pydefect, finite-size charge corrections, 2 runs: 3 s each on 4 vCPUs (Intel Xeon)."]}}